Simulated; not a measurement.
{"formula": "Ce2N2Se", "space_group": "P-3m1", "property": "pair of antisites", "of": {"defect": "N and Se on each other's sites", "ends_as": "another defect, in which an exchanged atom lies far from the site that it was given", "charge": 0}, "method": {"name": "r²SCAN supercell, relaxed in a fixed cell", "program": "dft", "known_error": "It wasn't checked against measurement; in our tests larger cells changed it by up to 0.52 eV, and may change it by more where the two atoms aren't neighbours or leave their sites."}, "notes": ["Two nearby atoms of unlike elements, from among N and Se, were exchanged in a supercell of 60 atoms that repeats every 10.5 Å, and all atoms were relaxed in the fixed cell.", "Only the neutral defect was calculated, though in a crystal with a gap a charged one may cost less.", "The remaining notes are on the crystal's structure and ground state.", "The gap in r²SCAN is typically 20 to 30% too narrow, by our tests."], "caution": "Some of these results are doubtful; see the notes after them.", "values": {"energy_to_exchange_two_nearby_atoms_eV": 4.01}, "structure": {"cell": {"a": 3.929, "c": 6.984}, "sites": [["Ce", "2d", "1/3", "2/3", 0.2972], ["N", "2d", "1/3", "2/3", 0.6239], ["Se", "1a", 0, 0, 0]], "relaxed_in": "r²SCAN", "starting_structure": "a calculated one from the Materials Project"}, "ground_state": {"method": "r²SCAN", "program": "dft", "energy_above_hull_meV_per_atom": 0, "magnetic_order": "none"}, "notes_on_the_results": {"notes": ["The pair is N–Se (3.47 Å), whose exchange takes 4.01 eV.", "The exchanged N ends 1.1 Å from the site that it was given, so the energy is that of what the swap turns into, and not of a plain pair of antisites. The distances that shorten by 0.4 Å or more, to under 3.6 Å, are 3 Ce–N from 3.08 to 2.24 Å and 3 N–N from 3.47 to 2.81 Å. One N atom moves by 1.1 Å.", "The crystal's gap in r²SCAN is 1.10 eV, and the swap leaves no level deep in it, and no free electrons or holes.", "A learned potential (PET-OMat) gave DFT its first guess, and found no other low minimum by pushing the atoms around this pair, leaving aside any in which it goes back. The relaxation kept any symmetry that the pair has, which may be all that stops its atoms from going back."]}, "run_times": {"this_property": ["The learned potential PET-OMat, relaxations of a supercell with an antisite pair (60 atoms, 1 defect position): 54 s on 16 vCPUs (AMD EPYC).", "r²SCAN relaxation in a fixed cell, 2 runs (60 atoms, 9 k-points): 46 s (4 steps) and 55 s (5 steps) on 16 vCPUs (AMD EPYC).", "r²SCAN single point, 3 runs (60 atoms): from 58 s (9 k-points, spin-polarised) to 81 s (3×3×3 k-mesh) on 16 vCPUs (AMD EPYC), summing to 3.6 min.", "r²SCAN single point, 2 runs (5 atoms): 5 s (108 k-points) and 6 s (324 k-points) on 4 vCPUs (AMD EPYC).", "Together these used 1.7 vCPU-hours.", "Its runs, timed or not, include those on the perfect crystal."]}}